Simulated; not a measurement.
{"formula": "Hf4Mn", "space_group": "I4/m", "property": "relaxed structure and formation energy", "method": {"name": "r²SCAN", "program": "dft", "known_error": "On alloys and other crystals with few anions or none in our tests, it missed measured formation enthalpies by 0.05 eV per atom and volumes by 1.5% on average. Its competing phases and elements may have used any of our builds. Put on one zero, their energies agreed within 0.13 meV per atom in nine of ten, but about one magnetic run in fifty ended in another state."}, "notes": ["A learned potential took the relaxation's first steps, and DFT finished it. No distortion of lower symmetry was looked for, except any that an order of spins or orbitals brings, so the crystal may be unstable against one.", "The values with spin–orbit coupling rest on a further run, with no atom moved. All the others leave it out.", "The hull is built from a list of measured and predicted phases of these elements, in the same method. Most of those were relaxed by a learned potential and then loosely by DFT, which in a few left the potential's cell as it was.", "In our tests the cohesive energies of 22 transition metals missed by 0.4 eV per atom on average, and a compound carries its elements' errors in proportion.", "The states at the Fermi level are averaged over about 0.1 eV.", "The formation energy is relative to hcp Hf and antiferromagnetic δ-Mn (lower in r²SCAN than its usual form).", "Our list of phases has no other structure of this formula, so none was compared."], "structure": {"cell": {"a": 7.801, "c": 3.231}, "sites": [["Hf", "8h", 0.233, 0.4162, 0], ["Mn", "2a", 0, 0, 0]], "relaxed_in": "r²SCAN", "before_relaxation": {"source": "a guess, made by putting other elements into a known structure and scaling its cell", "space_group": "I4/m", "cell": {"a": 7.81, "c": 3.237}, "sites": [["Hf", "8h", 0.2308, 0.4173, 0], ["Mn", "2a", 0, 0, 0]]}}, "values": {"formation_energy_eV_per_atom": 0.024, "energy_above_hull_meV_per_atom": 82, "cohesive_energy_eV_per_atom": 5.71, "band_gap_eV": 0.0, "states_at_fermi_level_per_eV_per_atom": 0.81, "unenhanced_sommerfeld_coefficient_mJ_per_K2_per_mol_of_atoms": 1.9, "density_g_per_cm3": 12.99, "volume_Å3_per_atom": 19.67, "magnetic_order": "none", "formation_energy_with_spin_orbit_eV_per_atom": 0.018, "band_gap_with_spin_orbit_eV": 0.0, "states_at_fermi_level_with_spin_orbit_per_eV_per_atom": 0.82, "dimensions_of_bonding": 3, "is_polar": false, "nearest_neighbours_Å": {"Hf–Mn": 2.72}, "neighbours": {"Hf": "2 Mn at 2.72 Å (73° apart) and 10 Hf at 3.07 to 3.23 Å [distorted anticuboctahedron]", "Mn": "8 Hf at 2.72 Å [cube]"}, "shortest_distances_of_other_pairs_Å": {"Mn–Mn": 3.23}, "lowest_mixture_of_other_formulas": [{"formula": "Hf", "share_of_atoms": 0.7}, {"formula": "HfMn2", "space_group": "P6_3/mmc", "share_of_atoms": 0.3, "formation_energy_eV_per_atom": -0.192, "structure_is_from": "the Materials Project"}], "energy_above_that_mixture_meV_per_atom": 82}, "notes_on_the_results": {"notes": ["No lower state came from starting with parallel or opposed spins."]}, "run_times": {"relaxation_and_ground_state": ["The learned potential PET-OMat, first guess at the structure, which DFT may not use (5 atoms): 9 s on 4 vCPUs (AMD EPYC).", "r²SCAN single point, 14 runs: from 9 s (5 atoms, 648 k-points, light settings) to 53 s (10 atoms, 192 k-points, spin-polarised, light settings) on 4 vCPUs (AMD EPYC), summing to 4.7 min.", "r²SCAN single point, 12 runs (spin-polarised, light settings): from 10 s (5 atoms, 648 k-points) to 1.7 min (20 atoms, 192 k-points) on 16 vCPUs (AMD EPYC), summing to 6.1 min.", "r²SCAN relaxation (5 atoms, 375 k-points, 5 steps): 20 s on 4 vCPUs (AMD EPYC).", "r²SCAN relaxation, 6 runs (spin-polarised): from 21 s (5 atoms, 375 k-points, 10 steps) to 29 s (10 atoms, 192 k-points, 8 steps) on 16 vCPUs (AMD EPYC), summing to 2.4 min.", "r²SCAN single point with band energies (5 atoms, 648 k-points, bands at 317 k-points): 24 s on 4 vCPUs (AMD EPYC).", "r²SCAN single point with density of states (5 atoms, 192 k-points, 1,536-point k-mesh for the density of states): 10 s on 4 vCPUs (AMD EPYC).", "r²SCAN+SOC single point with density of states (5 atoms, 192 k-points, 1,536-point k-mesh for the density of states): 21 s on 16 vCPUs (AMD EPYC).", "Together these used 2.7 vCPU-hours."]}}